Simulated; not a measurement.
{"series": "Loss of X from SnH2X2 as a radical, in the gas", "what_changes": "the ligand X", "about": "These values are gathered from the members' own records, and the series may have further members that aren't given here. A pair of members is compared in the methods that have both. The methods disagree on it if two put it in opposite orders, each by more than any stated margin, and it's otherwise too close to tell if one is within that margin. Signs are counted likewise. A percentage is null where the mean size is within the margin. Agreement between methods doesn't show that they're right.", "quantities": [{"quantity": "the reaction's enthalpy at 298 K, in kJ/mol", "methods_and_checks": ["Single points, in Gaussian bases, on PBE0-D3(BJ) structures, with shared vibrational and spin–orbit terms. CCSD(T) is in a triple-zeta basis, with MP2's correction to quadruple zeta. A member may never have been made. The check that follows covers only the members that are marked as within it. On 36 measured main-group bond enthalpies (nearly all to H, halogens or alkyls, and none of them to Ga or In), ωB97M-V is off by a mean of 10 kJ/mol (3.1%), and passes the marks that were set beforehand."], "members": [{"member": "SnH2Me2 (X = Me)", "note": "It's within the check.", "ωB97M-V": 290.5, "PBE0-D3(BJ)": 282.3, "r²SCAN-D4": 264.2, "ωB97M(2)": 295.4, "CCSD(T)": 290.6}, {"member": "SnH2Et2 (X = Et)", "note": "It's within the check.", "ωB97M-V": 269.6, "PBE0-D3(BJ)": 259.1, "r²SCAN-D4": 240.5, "ωB97M(2)": 276.4, "CCSD(T)": 273.9}, {"member": "SnH2F2 (X = F)", "note": "It's within the check.", "ωB97M-V": 492.1, "PBE0-D3(BJ)": 478.9, "r²SCAN-D4": 487.9, "ωB97M(2)": 495.0, "CCSD(T)": 494.0}, {"member": "SnH2Cl2 (X = Cl)", "note": "It's within the check.", "ωB97M-V": 381.6, "PBE0-D3(BJ)": 377.0, "r²SCAN-D4": 375.9, "ωB97M(2)": 383.0, "CCSD(T)": 377.0}, {"member": "SnH2Br2 (X = Br)", "note": "It's within the check.", "ωB97M-V": 315.1, "PBE0-D3(BJ)": 321.0, "r²SCAN-D4": 319.4, "ωB97M(2)": 327.4, "CCSD(T)": 323.8}, {"member": "SnH2I2 (X = I)", "note": "It's within the check.", "ωB97M-V": 247.0, "PBE0-D3(BJ)": 256.6, "r²SCAN-D4": 249.0, "ωB97M(2)": 262.6, "CCSD(T)": 258.3}, {"member": "SnH2(NMe2)2 (X = NMe2, dimethylamido)", "ωB97M-V": 242.6, "PBE0-D3(BJ)": 224.9, "r²SCAN-D4": 205.2, "ωB97M(2)": 252.3, "CCSD(T)": 251.4}], "agreement": {"margin": 4.0, "all methods": {"on_each_member's_sign": {"agree": 7, "disagree": 0}, "on_each_pair's_order": {"agree": 20, "disagree": 1}}, "PBE0-D3(BJ) against ωB97M-V": {"on_each_member's_sign": {"agree": 7, "disagree": 0}, "on_each_pair's_order": {"agree": 20, "disagree": 0, "too_close_to_tell": 1}, "mean_difference": -5.53, "mean_absolute_difference_as_percent_of_the_mean_size": 3.1, "mean_absolute_difference_in_changes_between_members_as_percent_of_their_mean_size": 11.9}, "r²SCAN-D4 against ωB97M-V": {"on_each_member's_sign": {"agree": 7, "disagree": 0}, "on_each_pair's_order": {"agree": 20, "disagree": 1}, "mean_difference": -13.8, "mean_absolute_difference_as_percent_of_the_mean_size": 4.9, "mean_absolute_difference_in_changes_between_members_as_percent_of_their_mean_size": 19.7}, "ωB97M(2) against ωB97M-V": {"on_each_member's_sign": {"agree": 7, "disagree": 0}, "on_each_pair's_order": {"agree": 21, "disagree": 0}, "mean_difference": 7.66, "mean_absolute_difference_as_percent_of_the_mean_size": 2.4, "mean_absolute_difference_in_changes_between_members_as_percent_of_their_mean_size": 6.2}, "CCSD(T) against ωB97M-V": {"on_each_member's_sign": {"agree": 7, "disagree": 0}, "on_each_pair's_order": {"agree": 21, "disagree": 0}, "mean_difference": 4.36, "mean_absolute_difference_as_percent_of_the_mean_size": 1.8, "mean_absolute_difference_in_changes_between_members_as_percent_of_their_mean_size": 6.8}}}, {"quantity": "the length of the bond that breaks, in Å", "methods_and_checks": ["Relaxed in PBE0-D3(BJ), in the DFT code. On 33 measured gas-phase bond lengths, PBE0-D3(BJ) is off by a mean of 0.009 Å (0.5%), and passes the marks that were set beforehand."], "members": [{"member": "SnH2Me2 (X = Me)", "PBE0-D3(BJ)": 2.144}, {"member": "SnH2Et2 (X = Et)", "PBE0-D3(BJ)": 2.156}, {"member": "SnH2F2 (X = F)", "PBE0-D3(BJ)": 1.911}, {"member": "SnH2Cl2 (X = Cl)", "PBE0-D3(BJ)": 2.319}, {"member": "SnH2Br2 (X = Br)", "PBE0-D3(BJ)": 2.466}, {"member": "SnH2I2 (X = I)", "PBE0-D3(BJ)": 2.676}, {"member": "SnH2(NMe2)2 (X = NMe2, dimethylamido)", "PBE0-D3(BJ)": 2.02}]}]}